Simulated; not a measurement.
{"formula": "K3GeTe3", "space_group": "C2/c", "property": "band gap under pressure", "method": {"name": "r²SCAN+rVV10, from cells of slightly less and more volume with the shape and atoms relaxed, at 0 K", "program": "dft", "known_error": "In our tests of r²SCAN on nine mostly stiff crystals without moments, the gap's dE/d ln V was on average 1.0 eV from the measured one and its dE/dP 7 meV per GPa, though a soft crystal's error per GPa can be many times that."}, "notes": ["The slopes leave out spin–orbit coupling, which can change them.", "The remaining notes are on the crystal's structure and ground state.", "The gap in r²SCAN+rVV10 is typically 20 to 30% too narrow, by our tests."], "caution": "Some of these results are doubtful; see the notes after them.", "structure": {"cell": {"a": 15.949, "b": 13.439, "c": 9.633, "beta": 95.6}, "sites": [["K", "4e", 0, 0.0929, 0.25], ["K", "4e", 0, 0.3987, 0.25], ["K", "8f", 0.0895, 0.293, 0.6338], ["K", "8f", 0.2284, 0.0167, 0.7121], ["Ge", "8f", 0.1786, 0.2556, 0.042], ["Te", "8f", 0.0847, 0.1153, 0.9324], ["Te", "8f", 0.1116, 0.426, 0.9682], ["Te", "8f", 0.1895, 0.2389, 0.3124]], "relaxed_in": "r²SCAN+rVV10", "starting_structure": "a measured one from the Crystallography Open Database"}, "values": {"gap_slope_with_pressure_meV_per_GPa": null, "gap_slope_with_log_volume_eV": null, "least_direct_gap_slope_with_log_volume_eV": null, "hydrostatic_bulk_modulus_GPa": null}, "ground_state": {"method": "r²SCAN+rVV10", "program": "dft", "energy_above_hull_meV_per_atom": 0, "band_gap_eV": 1.48, "band_gap_with_spin_orbit_eV": 1.41, "magnetic_order": "none"}, "notes_on_the_results": {"notes": ["Under pressure the structure rearranges, with atoms moving by up to 0.19 Å, so the numbers that follow may be far off, and don't count as results. With 2% less and more volume (steps of 0.02 in ln V), and the shape and atoms relaxed, the pressure changes by +0.30 and −0.20 GPa, which is a bulk modulus of 12.4 GPa. Each 1% of volume changes a by 0.16%, b by 0.54% and c by 0.30%, and the angles too. The r²SCAN+rVV10 gap changes by +16 meV when squeezed and by −7 meV when stretched. Those make no single slope. The squeezed side alone gives a dE/d ln V of −0.80 eV and the stretched side −0.35, and neither counts as a result. The least direct gap changes by −15 meV when squeezed and by +40 meV when stretched. Those make no single slope. The squeezed side alone gives a dE/d ln V of 0.74 eV and the stretched side 2.00, and neither counts as a result."]}, "run_times": {"this_property": ["r²SCAN+rVV10 relaxation in a fixed cell, 9 runs (28 atoms, 48 k-points): from 43 s (3 steps) to 2.1 min (6 steps) on 16 vCPUs (Intel Xeon), summing to 13 min.", "r²SCAN+rVV10 single point with band energies, 3 runs (28 atoms, 12 k-points, bands at 37 k-points): 21 to 47 s each on 16 vCPUs, summing to 99 s.", "Together these used 4.0 vCPU-hours."]}}